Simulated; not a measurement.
{"formula": "Gd", "space_group": "Fm-3m", "property": "Mössbauer parameters", "of": {"nucleus": "155Gd"}, "method": {"name": "r²SCAN", "program": "dft", "known_error": "In our tests its isomer shifts missed 17 measured ones by 0.02 mm/s on average, of a range of 0.7."}, "notes": ["The parameters are for atoms at rest. Velocities are for the γ ray of 86.5 keV. The coupling is eQVzz, for the ground level's tabulated quadrupole moment Q of +1270 mb (Stone, IAEA, INDC(NDS)-0833, 2021).", "The isomer shift is against a source in SmPd₃, from the density at the nucleus by a straight line that is fitted to the measured shifts of 17 sites. Thirteen of those sites are in closely related silicides, and none is in an oxide. In our tests on three metals, Vzz was 0.4 to 1.6 times the measured one.", "Spin–orbit coupling is left out, which can move the gradients at and beside Gd. In our tests it moved some heavy elements' by next to nothing, and Bi's in Bi₂Se₃ by over half.", "The gradients are those of the magnetic state, whose order, uneven filling of the orbitals or slight distortion can give a site a gradient or an asymmetry that the structure's symmetry forbids.", "The remaining notes are on the crystal's structure and ground state.", "r²SCAN can choose the wrong magnetic order in a metal."], "caution": "The crystal's structure or ground state is in some doubt; see the notes after the results.", "structure": {"cell": {"a": 5.184}, "sites": [["Gd", "4a", 0, 0, 0]], "relaxed_in": "r²SCAN", "starting_structure": "a calculated one from the Materials Project"}, "values": {"sites": {"Gd": {"isomer_shift_mm_per_s": 0.1, "quadrupole_coupling_mm_per_s": 1.95, "Vzz_1e21_V_per_m2": 4.43, "asymmetry": 0, "Vzz_axis": "along ⟨111⟩"}}}, "ground_state": {"method": "r²SCAN", "program": "dft", "energy_above_hull_meV_per_atom": 64, "magnetic_order": "antiferromagnetic"}, "notes_on_the_results": {"notes": ["No hyperfine field is given, since in our tests at Eu and Gd its contact part was 3 to 8 times the whole measured field.", "The structure's symmetry would allow no gradient at Gd, but the magnetic order, or a distortion too slight to be shown, breaks that symmetry.", "The remaining notes are on the crystal's structure and ground state.", "Another structure of this formula, a measured one (COD 9010991) in space group P6_3/mmc, lies 64 meV per atom below the crystal.", "In its magnetic order, a distortion strains the crystal by up to 0.5% and shifts atoms by up to 0.08 Å, which is averaged out in the structure that is given."]}, "run_times": {"this_property": ["r²SCAN single point with electric field gradients, 2 runs (4 atoms, spin-polarised): 53 s (3,456 k-points) and 1.9 min (8,192 k-points) on 16 vCPUs (AMD EPYC)."]}}